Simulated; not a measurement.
{"formula": "Cu3TaSe3S", "space_group": "R3m", "property": "lattice thermal conductivity", "of": {"temperature_K": 600}, "method": {"name": "the phonons' Boltzmann equation with three-phonon, four-phonon and isotope scattering, and wave-like tunnelling between branches, on forces from r²SCAN", "program": "The DFT code, phono3py 4.13 and FourPhonon 1.3, with our own scripts for the force constants", "known_error": "In our test of r²SCAN near 300 K on 7 crystals with such strongly damped phonons, it was typically a factor of 1.4 from the measured value, and mostly too low."}, "notes": ["Se and S are ordered here on sites with like surroundings, over which a real sample may mix them at random. The conductivity is the ordered model's. Scattering by disorder is left out, so the disordered alloy's may be several times lower, above all where it mixes unlike masses.", "The conductivity is a mean over directions, for the perfect lattice as it is at 0 K, whether or not that survives to this temperature.", "The force constants were fitted to the forces in 170 randomly displaced supercells, with Born charges found by perturbation theory with r²SCAN.", "The strongest bonds set the cubic forces' share, which says little of a loosely held atom.", "The carriers' medians are weighted by the heat that each mode carries, and that of the free path needn't be the product of the other two. These medians follow whichever modes still carry the heat, so more scattering can raise them.", "Branches are counted from the lowest at each wavevector.", "The phonons' mesh has 1,701 wavevectors, and a listed mode's share of the heat is that of all its equivalent wavevectors together. The modes nearest Γ also stand for the longer waves that the mesh misses, so their shares, and those of the lowest frequencies, depend on the mesh. The four-phonon rates are sampled at random, so the lifetime and share of a mode that is scattered mostly that way can be far off.", "Tunnelling between branches is in the conductivity, and is left out of the shares of the heat and of the medians.", "Wavevectors q are in the reciprocal axes of the conventional cell.", "The values leave out spin–orbit coupling.", "The remaining notes are on the crystal's structure and ground state.", "r²SCAN puts Cu's and Ag's filled d levels too high, so such a compound's gap is typically 0.6 to 1.1 eV too narrow, and can close."], "caution": "Some of these results are doubtful; see the notes after them.", "structure": {"cell": {"a": 7.89, "c": 9.894}, "sites": [["Cu", "9b", 0.1637, 0.8363, 0], ["Ta", "3a", 0, 0, 0.1703], ["Se", "9b", 0.1689, 0.8311, 0.25], ["S", "3a", 0, 0, 0.9368]], "relaxed_in": "r²SCAN", "starting_structure": "a calculated one from the Materials Project"}, "values": {"conductivity_W_per_m_K": 2.4, "conductivity_by_axis_W_per_m_K": {"a": 2.4, "b": 2.4, "c": 2.2}, "isotopically_pure_conductivity_W_per_m_K": 2.4, "conductivity_in_100_nm_grains_W_per_m_K": 1.5, "conductivity_by_axis_within_one_100_nm_grain_W_per_m_K": {"a": 1.6, "b": 1.6, "c": 1.5}, "frequency_below_which_heat_is_carried_in_100_nm_grains_cm-1": {"50%": 39, "90%": 70}, "percent_of_heat_by_the_lowest_three_branches_in_100_nm_grains": 87, "lattice_thermal_diffusivity_mm2_per_s": 1.3, "isochoric_heat_capacity_MJ_per_m3_K": 1.83, "heat_carriers": {"median_free_path_nm": 48, "median_speed_km_per_s": 1.9, "median_lifetime_ps": 23, "percent_of_heat_capacity_that_carries_half_the_heat": 0.69}, "frequency_below_which_heat_is_carried_cm-1": {"50%": 32, "90%": 65}, "percent_of_heat_by_frequency_cm-1": {"0 to 20": 23, "20 to 30": 23, "30 to 40": 20, "40 to 50": 12, "50 to 60": 8, "60 to 70": 8, "70 to 80": 4, "over 80": 3}, "percent_of_heat_by_branch": {"1": 30, "2": 28, "3": 33, "4": 5, "5": 1, "6": 1, "7 to 24": 2}, "modes_that_carry_the_most_heat": [{"branch": 3, "at": "q = (1/9, 0, 0)", "equivalent_wavevectors": 6, "frequency_cm-1": 19, "speed_km_per_s": 3.5, "lifetime_ps": 81, "percent_of_heat": 6.6}, {"branch": 2, "at": "q = (1/9, 0, 0)", "equivalent_wavevectors": 6, "frequency_cm-1": 12, "speed_km_per_s": 2.2, "lifetime_ps": 96, "percent_of_heat": 3.1}, {"branch": 3, "at": "q = (0, 1/9, 1/7)", "equivalent_wavevectors": 6, "frequency_cm-1": 24, "speed_km_per_s": 3.2, "lifetime_ps": 47, "percent_of_heat": 2.7}, {"branch": 2, "at": "q = (1/9, 1/9, 1/7)", "equivalent_wavevectors": 12, "frequency_cm-1": 22, "speed_km_per_s": 2.2, "lifetime_ps": 47, "percent_of_heat": 2.1}, {"branch": 1, "at": "q = (1/9, 1/9, 1/7)", "equivalent_wavevectors": 12, "frequency_cm-1": 20, "speed_km_per_s": 1.9, "lifetime_ps": 64, "percent_of_heat": 2.1}, {"branch": 1, "at": "q = (0, 1/9, 1/7)", "equivalent_wavevectors": 6, "frequency_cm-1": 14, "speed_km_per_s": 2.0, "lifetime_ps": 82, "percent_of_heat": 1.9}, {"branch": 1, "at": "q = (1/9, 0, 0)", "equivalent_wavevectors": 6, "frequency_cm-1": 11, "speed_km_per_s": 2.1, "lifetime_ps": 62, "percent_of_heat": 1.8}, {"branch": 3, "at": "q = (1/9, 0, 1/7)", "equivalent_wavevectors": 6, "frequency_cm-1": 27, "speed_km_per_s": 3.5, "lifetime_ps": 25, "percent_of_heat": 1.8}], "heat_capacity_weighted_anharmonic_linewidth_percent_of_frequency": 5.5, "that_linewidth_without_four_phonon_scattering_percent": 2.3, "cubic_forces_at_classical_thermal_displacements_percent_of_harmonic": 26, "four_phonon_percent_of_heat_carrying_phonons_scattering": 17, "tunnelling_percent_of_conductivity": 4}, "ground_state": {"method": "r²SCAN", "program": "dft", "energy_above_hull_meV_per_atom": 0, "magnetic_order": "none"}, "notes_on_the_results": {"notes": ["The conductivity would be 24% higher without four-phonon scattering, and 1% lower in the relaxation-time approximation.", "Our own correction for the longest sound waves, which phono3py's mesh samples poorly, gives 11% of the conductivity.", "The grains' walls are taken to scatter every phonon. The conductivity in grains includes 0.09 W/(m K) of tunnelling, which was calculated again with the walls' scattering added to the modes' widths. The values by axis within one grain include tunnelling.", "Tunnelling isn't calculated again for the mean values without four-phonon scattering and with one isotope of each element, but is held at 0.09 W/(m K).", "By the fitted force constants, the lowest optical mode at Γ is 76 cm⁻¹, moving the atoms mostly perpendicular to c, with 61% of its kinetic energy on Cu and 39% on Se; and the lowest mode of the waves that double the cell, at q = (1/2, 0, 1/2), is 38 cm⁻¹, with 37% of its kinetic energy on Se, 31% on Cu and 29% on Ta. Under 40 cm⁻¹ the fit can be off by tens of cm⁻¹, and can hide a weak instability. A mode can be low because its atoms are heavy, so these shares needn't show which atom is held most loosely.", "At 600 K its phonons are strongly damped. Heat then also shifts their frequencies, which is left out, and can change the value by a third or more.", "A separate calculation of its harmonic spectrum, by frozen waves, found no imaginary mode at its own wavevectors."]}, "run_times": {"this_property": ["Drawing of randomly displaced supercells: 2 s on 4 vCPUs (AMD EPYC).", "r²SCAN single point, 42 runs: from 10 s (40 atoms, 2×2×2 k-mesh) to 23 s (40 atoms, 12 k-points) on 16 vCPUs, summing to 9.4 min.", "r²SCAN single point, 132 runs: from 12 s (24 atoms, 2×2×2 k-mesh) to 43 s (32 atoms, 12 k-points) on 4 vCPUs (AMD EPYC), summing to 55 min.", "r²SCAN DFPT permittivity and Born charges with their ground state (8 atoms, 108 k-points, further k-points of its own for the field's response): 22 s on 16 vCPUs (AMD EPYC).", "phono3py and FourPhonon, phonon Boltzmann transport with three-phonon scattering and randomly sampled four-phonon processes, after a fit of force constants to given forces (8 atoms, 1,701 three-phonon q-points): 2.7 min on 16 vCPUs (AMD EPYC).", "Together these used 7.0 vCPU-hours."]}}